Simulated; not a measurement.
{"step": "CO2* → CO* + O*", "face": "NbSi₂(10-12)", "about": "Part of a network of reactions for the thermal atomic layer deposition of NbSi2 on itself. The slab was cut from the crystal at rev-vdW-DF2's lattice (a = 4.810, c = 6.607 Å), and is 7.6 Å thick, with its lowest 52% of atoms held and Si outermost. In rev-vdW-DF2 it had the lowest surface energy, by only 1 to 3%, of 24 endings of 6 low-index faces that aren't polar, each in its smallest cell, at chemical potentials midway between those of the film's equilibria with its two neighbouring solids. In rev-vdW-DF2's tests of this slab with Cl, CO and an adatom, a finer k-mesh than the energies' moved an energy of adsorption by up to 0.006 eV (0.5%), a wider cell (where the site was the same) by 0.01 eV (1.0%), and more held layers by 0.03 eV (2.5%), where the percentages are of those energies' mean size.", "method": "Plane-wave PAW DFT in our DFT code. rev-vdW-DF2 made the structures and vibrations, from starts that learned potentials proposed, and r²SCAN+rVV10, optB88-vdW and RPBE are single points on those structures. optB88-vdW is close kin to rev-vdW-DF2, so their agreement shows little, and RPBE has no dispersion, so it binds large fragments too weakly. A star marks what is adsorbed. Each fragment is alone in its cell on a clean face, where a film that grows is crowded and rough. Energies are electronic, with no zero-point energy unless they say so. The slab is Nb27Si60, with its lowest 45 atoms held, in a cell of 1.53 nm² by 22.5 Å, with a dipole correction. Its k-mesh is 2×2 shifted for structures and 3×3 shifted for energies, which are extrapolated from a Gaussian smearing of 0.2 eV. Each energy had a search for lower electronic states. rev-vdW-DF2's also tested for a magnet, and the other methods have spin only where it found one. Wavenumbers are with the slab held still, so by the reduced mass the stretch of a bond to one of its atoms is too low, by up to about half where that atom is much the lighter. Reactants and products are each at their lowest found, and apart, from runs that aren't among those timed here. Free molecules and solids were relaxed in rev-vdW-DF2 too, in cells and meshes of their own, and each method has one cutoff for them and the slab. Atoms count as bonded within 1.22 times the sum of their covalent radii plus 0.1 Å, and hollows of different stacking aren't told apart.", "search": "The learned potential PET-MAD began 18 scans and 40 guesses with the bonds half made, and refined the lowest, which it also tried at 24 other places. Another learned potential climbed from 32 copies of the lowest tops. DFT tried 3 of the lowest paths, and a lower one may exist. Moves between sites and conformers are taken to be faster than the step. One calculator jumped between all these structures, which is the likely cause of any warning on its trajectory's energy.", "known_errors": ["Against 15 barriers of small molecules on Ru, Rh, Ir and NiAl, derived from measurements (three are those of functionals that match molecular beams, one of them RPBE), the mean absolute error was 0.41 eV (46% of the mean size) in rev-vdW-DF2, 0.50 (55%) in r²SCAN+rVV10, 0.35 (39%) in optB88-vdW and 0.16 (18%) in RPBE. On average rev-vdW-DF2 put the 7 from the gas 0.56 eV (77%) too low, the 5 splittings on the surface 0.29 eV (31%) too low and the 3 recombinations 0.28 eV (22%) too high. In rev-vdW-DF2, 29 differences between them of over 0.2 eV (0.87 on average) were 58% off, and 86% had the right sign. So rev-vdW-DF2 missed our pass mark (0.2 eV and 25%, with differences under 50% off and 85% right in sign). RPBE met it. Trends between faces are barely tested. No measured case had a halogen, a precursor or a large ligand, or was on Mo or a silicide.", "A random 162 steps were searched again on PET-MAD alone, about three times as hard and from another seed. In rev-vdW-DF2 its top was over 0.1 eV lower (about 14% of a typical barrier) in 24, and that much higher in 11. Only 10 of the lower ones were converged saddles that lead to the products, and those were at most 0.5 eV lower.", "As a test of the program alone, VASP made r²SCAN+rVV10 single points on the same structures for 1099 steps of smaller fragments without spin. Its barriers differed from our DFT code's by a mean 0.004 eV (0.6% of their mean size), and by at most 0.03."], "outcome": "The top is a saddle that was converged on DFT's forces, with a negative curvature along its mode. DFT relaxations from its two sides gave the structures before and after it. Those could stop at 0.05 eV/Å, so either may be a shelf and no true minimum.", "top_above_the_reactants_eV": {"rev-vdW-DF2": 0.15, "r²SCAN+rVV10": 0.15, "optB88-vdW": 0.2, "RPBE": 0.32, "range": "0.17 eV, 83% of their mean size (0.05 eV without RPBE)"}, "top_above_the_free_molecule_eV": {"rev-vdW-DF2": -0.41, "r²SCAN+rVV10": -0.49, "optB88-vdW": -0.46, "RPBE": 0.55, "range": "1.04 eV, 218% of their mean size (0.08 eV without RPBE)", "signs": "differ, but only by RPBE's"}, "reaction_energy_eV": {"rev-vdW-DF2": -1.54, "r²SCAN+rVV10": -1.54, "optB88-vdW": -1.57, "RPBE": -1.53, "range": "0.04 eV, 3% of their mean size (0.03 eV without RPBE)", "signs": "agree"}, "rates": {"about": "By transition-state theory, at kT/h over the highest in free energy of the top and the two sides, with no tunnelling, diffusion or count of equivalent paths. Where two fragments meet, a constant is per site, and is to be multiplied by both coverages. The adsorbate's atoms vibrate harmonically on a rigid slab, with imaginary modes and those under 50 cm⁻¹ raised to that, which understates the entropy of what is loosely bound.", "°C": [200, 300, 400], "forward": {"rev-vdW-DF2_zero_point_change_to_the_top_eV": -0.05, "rev-vdW-DF2_prefactor_over_the_top_at_300_°C_per_s": "2.9e+12", "log10_rate_constant_per_s": {"rev-vdW-DF2": [11.3, 11.5, 11.7], "r²SCAN+rVV10": [11.3, 11.6, 11.7], "optB88-vdW": [10.8, 11.1, 11.4], "RPBE": [9.5, 10.1, 10.5], "range": [1.8, 1.5, 1.2], "range_without_RPBE": [0.5, 0.5, 0.3]}}, "backward": {"rev-vdW-DF2_zero_point_change_to_the_top_eV": -0.02, "rev-vdW-DF2_prefactor_over_the_top_at_300_°C_per_s": "1.0e+12", "log10_rate_constant_per_s": {"rev-vdW-DF2": [-5.8, -2.6, -0.5], "r²SCAN+rVV10": [-5.8, -2.6, -0.5], "optB88-vdW": [-6.6, -3.3, -1.0], "RPBE": [-7.5, -4.1, -1.7], "range": [1.7, 1.5, 1.2], "range_without_RPBE": [0.8, 0.7, 0.5]}}, "from_the_gas": {"about": "Of an ideal gas that is trapped at every collision, and then either leaves or takes this step, on 15 sites a nm².", "collisions_per_site_and_s_at_10_Pa": [12000.0, 11000.0, 10000.0], "log10_chance_per_collision": {"rev-vdW-DF2": [0.0, -0.2, -0.4], "r²SCAN+rVV10": [0.0, 0.0, -0.1], "optB88-vdW": [0.0, -0.1, -0.2], "RPBE": [-9.1, -8.0, -7.3], "range": [9.1, 8.0, 7.2], "range_without_RPBE": [0.0, 0.2, 0.3]}}}, "in_rev-vdW-DF2": {"apart": {"CO2*": "C to 1 Si; O to 2 Nb", "CO*": "C to 1 Nb", "O*": "O to 2 Nb and 1 Si"}, "along_the_path": {"before": {"eV_against_the_top_on_the_structures_mesh": -0.14, "parting_O1–C2_Å": 1.44, "bonded": "O to 1 Nb and 1 Si; C to 1 Nb and 1 Si; O to 1 Nb"}, "top": {"eV_against_the_top_on_the_structures_mesh": 0.0, "parting_O1–C2_Å": 1.84, "bonded": "O to 1 Nb and 1 Si; C to 1 Nb and 1 Si; O to 1 Nb"}, "after": {"eV_against_the_top_on_the_structures_mesh": -1.54, "parting_O1–C2_Å": 3.75, "bonded": "O to 1 Nb and 2 Si; C to 1 Nb"}}, "at_the_top": {"bonds_to_the_slab_Å": {"O1–Si(s)": [1.7], "O1–Nb(s)": [2.28], "C2–Si(s)": [1.9], "C2–Nb(s)": [2.43], "O3–Nb(s)": [2.53]}, "own_bonds_Å": {"C2–O3": 1.21}, "bader_charge_e": -2.01, "bader_charges_e": {"O1": -1.28, "C2": 0.39, "O3": -1.11}, "work_function_eV": {"clean": 4.98, "with_it": 5.01}, "d_band_centre_of_the_bonded_atoms_when_clean_eV": 0.6, "largest_move_of_a_slab_atom_Å": 0.41, "wavenumbers_cm-1": "262i 149 208 298 308 357 442 646 1619", "structure_Å": "O1 0.00 0.00 0.18; C2 1.63 -0.75 0.57; O3 1.50 -1.76 1.22; Nb(s) -0.89 -1.20 -1.54; Si(s) 0.11 1.47 -0.66; Nb(s) 2.09 -2.40 -1.16; Si(s) 2.95 0.20 -0.41"}}, "notes": ["In RPBE the reactant lies above the free molecule at this structure, so that method's rates here mean little.", "No barrier was sought between the gas and its adsorbed state."], "doubts": ["Some of these results are doubtful; see the notes after them."], "notes_on_the_results": {"doubts": ["CO2* moves an atom of the slab by 1.4 Å, so it doesn't simply lie on the face as that was cut.", "O* moves an atom of the slab by 0.78 Å, so it doesn't simply lie on the face as that was cut."]}, "run_times": ["a search for a fragment's poses with the learned potential PET-MAD (90 atoms): 644 s on 16 vCPUs (AMD EPYC).", "a search for a step's saddles with the learned potential PET-MAD (90 atoms): 755 s on 16 vCPUs (AMD EPYC).", "rev-vdW-DF2 search for a saddle and its ends in our DFT code, with the learned potential PET-MAD choosing the steps, 2 runs (90 atoms): 571 to 781 s each on 16 vCPUs (AMD EPYC).", "rev-vdW-DF2 relaxation of a slab in our DFT code (87 atoms): 33 s on 16 vCPUs (AMD EPYC).", "rev-vdW-DF2 single point on a slab in our DFT code, with a search for lower electronic states, 3 runs (87 to 90 atoms): 16 to 177 s each on 16 vCPUs (AMD EPYC).", "r²SCAN+rVV10 single point on a slab in our DFT code, with a search for lower electronic states, 2 runs (87 to 90 atoms): 119 to 126 s each on 16 vCPUs (AMD EPYC).", "optB88-vdW single point on a slab in our DFT code, with a search for lower electronic states, 2 runs (87 to 90 atoms): 36 to 141 s each on 16 vCPUs (AMD EPYC, Intel Xeon).", "RPBE single point on a slab in our DFT code, with a search for lower electronic states, 2 runs (87 to 90 atoms): 31 to 34 s each on 16 vCPUs (AMD EPYC).", "searches for saddles and their ends with a learned potential, and not DFT (90 atoms): 24 s on one shared H100.", "rev-vdW-DF2 force constants of an adsorbate by finite differences in our DFT code (90 atoms): 370 s on 16 vCPUs (Intel Xeon)."]}